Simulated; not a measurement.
{"formula": "RbInS2", "space_group": "C2/c", "property": "relaxed structure and ground state", "method": {"name": "RPBE", "program": "dft", "in_general": "The crystal is relaxed with density functional theory in a plane-wave PAW code, using RPBE, a GGA functional, with spin. DFT starts from a learned potential's guess (PET-MAD or PET-OMat) where that lies near the starting structure, and from the starting structure too where the guess goes far. A few collinear magnetic orders are tried wherever a moment survives, and the relaxation keeps the starting symmetry unless such an order lowers it. All this is at 0 K, for perfectly ordered crystals, without zero-point energy, spin–orbit coupling, a Hubbard U or long-range dispersion forces."}, "values": {"volume_Å3_per_atom": 33.3, "density_g_per_cm3": 3.3, "formation_energy_eV_per_atom": -0.933, "band_gap_eV": 2.08, "least_direct_gap_eV": 2.09, "magnetic_order": "none"}, "structure": {"cell": {"a": 11.544, "b": 11.544, "c": 16.25, "beta": 100.22}, "sites": [["Rb", "8f", 0.035, 0.1875, 0.3883], ["Rb", "8f", 0.215, 0.4381, 0.1118], ["In", "8f", 0.1014, 0.1893, 0.6621], ["In", "8f", 0.1453, 0.4359, 0.8383], ["S", "4e", 0, 0.4329, 0.25], ["S", "4e", 0, 0.942, 0.25], ["S", "8f", 0.0453, 0.3126, 0.9333], ["S", "8f", 0.2052, 0.0629, 0.5704], ["S", "8f", 0.2454, 0.1875, 0.2496]], "relaxed_in": "RPBE", "starting_structure": "a measured one from the Crystallography Open Database", "before_relaxation": {"space_group": "C2/c", "cell": {"a": 11.065, "b": 11.064, "c": 15.58, "beta": 100.24}, "sites": [["Rb", "8f", 0.0349, 0.1875, 0.3878], ["Rb", "8f", 0.2155, 0.4381, 0.1122], ["In", "8f", 0.1018, 0.1883, 0.6598], ["In", "8f", 0.1467, 0.4367, 0.8404], ["S", "4e", 0, 0.4285, 0.25], ["S", "4e", 0, 0.9464, 0.25], ["S", "8f", 0.0467, 0.3128, 0.938], ["S", "8f", 0.2034, 0.0625, 0.5638], ["S", "8f", 0.2412, 0.1878, 0.2498]]}}, "measured": ["Measured at an unlisted temperature: a = 11.065 Å, b = 11.064 Å, c = 15.580 Å and β = 100.24° (Huang et al., Journal of Solid State Chemistry 178, 2128, 2005; COD 1535651). The relaxed volume is 13.5% larger. In the measured cell, the relaxed fractional coordinates put every atom within 0.11 Å of its measured place."], "notes_on_the_results": {"notes": ["Relaxed RbInS₂: space group C2/c, 32 atoms in the primitive cell, 33.30 Å³ per atom, 3.30 g/cm³", "Neighbours: Rb1 has 8 S (6 at 3.51 to 3.59 and 2 at 4.13 to 4.14 Å) and 2 Rb at 4.08 and 4.09 Å. Rb2 has 8 S (6 at 3.51 to 3.64 and 2 at 4.13 to 4.16 Å), 2 Rb at 4.08 and 4.09 Å and 2 In at 4.17 Å. In1 and In2 have 4 S at 2.51 to 2.53 Å [InS₄ tetrahedron]. S1, S2 and S5 have 2 In at 2.51 Å (106° apart) and 4 Rb at 3.59 to 3.64 Å. S3 and S4 have 2 In at 2.52 to 2.53 Å (106 to 109° apart) and 4 Rb (2 at 3.51 to 3.56 and 2 at 4.13 to 4.16 Å).", "Formation energy: −0.933 eV per atom, from bcc Rb (space group Im-3m), tetragonal In (space group I4/mmm) and orthorhombic S₈ (space group Fddd).", "Magnetism: no moments survive from a start with parallel spins.", "Band gap (RPBE): 2.08 eV, indirect, from a point near k = (0.2, 0.2, −0.13) to Γ. At their nearest, the two edges' k-points lie 0.16 Å⁻¹ apart. The least direct gap is 2.09 eV, at Γ. Here k is in the reciprocal axes of the conventional cell."]}, "run_times": {"this_calculation": ["The learned potential PET-MAD, first guess at the structure, which DFT may not use (32 atoms): 13 s on 4 vCPUs (AMD EPYC).", "RPBE single point (32 atoms, 12 k-points, spin-polarised): 26 s on 4 vCPUs (AMD EPYC).", "RPBE single point (32 atoms, 48 k-points): 10 s on 16 vCPUs (AMD EPYC).", "RPBE relaxation (32 atoms, 12 k-points, 5 steps): 9 s on 16 vCPUs (AMD EPYC).", "RPBE single point with band energies, 2 runs (32 atoms, 12 k-points): 10 s (bands at 20 k-points) and 28 s (bands at 37 k-points) on 16 vCPUs.", "Together these used 18 vCPU-minutes."]}}